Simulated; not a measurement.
{"formula": "AgPuO3", "space_group": "Pnma", "property": "magnetic ground state among collinear orders", "method": {"name": "r²SCAN", "program": "dft", "known_error": "On compounds of Ce, Yb and the actinides in our tests, it told rightly whether a magnet has a net moment or is an antiferromagnet in 29 of 41, and gave moments to 30 of 43 that have no magnetic order."}, "notes": ["The moments are spins alone, and a site's is that within a sphere whose radius is about 0.4 of its atom's shortest bond.", "A label such as O1 counts that element's sites, in the structure's order.", "The values with spin–orbit coupling rest on a further run, with no atom moved and the spins started along c. All the others leave it out. A small change in an actinide's spin doesn't show that the coupling matters little.", "A partly filled 5f shell has several states in r²SCAN, and a calculation can end in one that is up to 0.1 eV per atom above the lowest, with another gap and another ranking of the magnetic orders.", "The moments on plutonium are the spins alone, without the orbital moment, which opposes the spin and is usually as large or larger. The real moments on plutonium, and their order, may be quite different, or they may vanish.", "r²SCAN puts the filled 5f levels of plutonium too high and the empty ones too low, so the real gap may be much wider than r²SCAN's, as it was by 1.5 to 2 eV in our tests of three dioxides."], "caution": "Some of these results are doubtful; see the notes after them.", "values": {"magnetic_order": "ferromagnetic", "kind_of_order_is_decided_in_this_method": true, "net_moment_μB_per_formula_unit": 3.0, "magnetisation_T": 0.5, "site_moments_μB": {"Pu": 2.78, "O1": -0.1, "O2": -0.08}, "with_spin_orbit": {"sizes_of_spin_moments_μB": {"Pu": 2.58}, "net_spin_moment_μB_per_formula_unit": 2.84}, "without_it_on_the_same_k_points": {"sizes_of_spin_moments_μB": {"Pu": 2.78}, "net_spin_moment_μB_per_formula_unit": 3.0}, "list_of_orders": [{"order": "parallel spins", "energy_meV_per_magnetic_atom": 0}, {"order": "spins opposed in none of the Pu–Pu pairs at 4.08 Å, 1/4 at 4.14 Å and half at 5.69 Å", "energy_meV_per_magnetic_atom": 8.9}, {"order": "spins opposed in half of the Pu–Pu pairs at 4.08 Å, none at 4.14 Å and none at 5.69 Å", "energy_meV_per_magnetic_atom": 14.3}, {"order": "spins opposed in none of the Pu–Pu pairs at 4.08 Å, half at 4.14 Å and all at 5.69 Å", "energy_meV_per_magnetic_atom": 15.9}, {"order": "spins opposed in all of the Pu–Pu pairs at 4.08 Å, all at 4.14 Å and none at 5.69 Å", "energy_meV_per_magnetic_atom": 47}]}, "structure": {"cell": {"a": 6.02, "b": 8.161, "c": 5.694}, "sites": [["Ag", "4c", 0.001, 0.25, 0.4833], ["Pu", "4a", 0, 0, 0], ["O", "4c", 0.4875, 0.25, 0.6201], ["O", "8d", 0.2553, 0.5653, 0.7387]], "relaxed_in": "r²SCAN", "starting_structure": "a calculated one from the Open Quantum Materials Database"}, "ground_state": {"method": "r²SCAN", "program": "dft", "energy_above_hull_meV_per_atom": 75}, "notes_on_the_results": {"notes": ["By their coarse meshes of k-points, the list's energies can be several meV off.", "The crystal's relaxation moved far from the starting structure.", "The pairs that O bridges at over 140° are Pu–O–Pu at 4.08 Å (143°) and 4.14 Å (151°).", "This is the lowest state found from 18 collinear starts. The list's distances and energies, per Pu, are from rougher runs with fewer k-points, on the structure relaxed from parallel spins. With the two compared states relaxed and with the full k-points, the best other state of short period (spins opposed in none of the pairs at 4.08 Å, half at 4.14 Å and all at 5.69 Å) lies 15.0 meV per Pu higher. An order that turns over less often, as with two layers up and two down, or unevenly, as with one spin in four, lies closer to parallel spins, at +8.3 meV per Pu with the full k-points, but isn't counted as the best other state. The list leaves out further states, from +16.6 up."]}}